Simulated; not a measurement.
{"formula": "KRh2SbP", "space_group": "I4mm", "property": "plasma frequency and Fermi velocity", "method": {"name": "r²SCAN", "program": "The DFT code and BoltzTraP2 26.3.1", "known_error": "In our tests on 28 metals, its plasma frequencies missed the measured ones by 13% in the median and were mostly too high, most of all in the magnets Fe and FeSn, at 1.7 and 2.6 times the measured."}, "notes": ["BoltzTraP2 interpolated the bands from 161 irreducible k-points. The sums over the Fermi surface are at 300 K, without spin–orbit coupling. The plasma frequency is Drude's, unscreened. All electrons are taken to have one mean free path λ, which isn't calculated. Correlations that make electrons heavier are left out."], "structure": {"cell": {"a": 4.006, "c": 14.141}, "sites": [["K", "2a", 0, 0, 0], ["Rh", "4b", 0, 0.5, 0.2166], ["Sb", "2a", 0, 0, 0.3356], ["P", "2a", 0, 0, 0.6378]], "relaxed_in": "r²SCAN", "starting_structure": "a calculated one from the Open Quantum Materials Database"}, "values": {"plasma_frequency_eV": 3.23, "rms_fermi_velocity_1e5_m_per_s": 5.79, "resistivity_times_mean_free_path_1e-16_ohm_m2": 27.8, "lowest_plasma_frequency_eV": 1.11, "highest_plasma_frequency_eV": 3.87, "resistivity_times_mean_free_path_along_best_axis_1e-16_ohm_m2": 19.3, "resistivity_times_mean_free_path_along_worst_axis_1e-16_ohm_m2": 252}, "ground_state": {"method": "r²SCAN", "program": "dft", "energy_above_hull_meV_per_atom": 8, "magnetic_order": "none"}, "notes_on_the_results": {"notes": ["The plasma frequency is 3.87 eV in the ab plane and 1.11 along c, with a root mean square of 3.23. On their own k-mesh, these sums have 0.27 states per eV and atom at the Fermi level.", "The resistivity times λ is 19.3 × 10⁻¹⁶ Ω m² in the ab plane and 252 along c, with a harmonic mean of 27.8."]}, "run_times": {"this_property": ["r²SCAN single point with band energies, 3 runs (5 atoms, 400 k-points): from 8 s (bands at 87 k-points) to 30 s (bands at 320 k-points) on 4 vCPUs, summing to 50 s.", "BoltzTraP2, band interpolation and Boltzmann transport, 2 runs (5 atoms, 6 bands): 3 s (87 irreducible k-points) and 3 s (161 irreducible k-points) on 4 vCPUs (AMD EPYC).", "Together these used 3.7 vCPU-minutes."]}}